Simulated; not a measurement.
{"formula": "Rb4Ca3Br10", "space_group": "I4/mmm", "property": "effective masses", "method": {"name": "r²SCAN+rVV10 without spin–orbit coupling or phonons, as the bare bands' conductivity masses, averaged over each edge's carriers at 300 K", "program": "The DFT code and BoltzTraP2 26.3.1", "known_error": "We have no test on bands as narrow as its holes', whose masses depend strongly on the functional, and whose real carriers often hop as small polarons, while in our tests the electrons' masses of 12 semiconductors were 8% off HSE06's."}, "notes": ["A carrier's mass is the harmonic mean over directions.", "The distance to the next band is the least at one k-point, among the states within 0.1 eV of the edge.", "Coordinates of k are in the reciprocal axes of the conventional cell.", "The remaining notes are on the crystal's structure and ground state.", "The gap of a halide in r²SCAN+rVV10 is typically 25 to 35% too narrow, by our tests."], "structure": {"cell": {"a": 5.613, "c": 39.38}, "sites": [["Rb", "4e", 0, 0, 0.3002], ["Rb", "4e", 0, 0, 0.431], ["Ca", "2a", 0, 0, 0], ["Ca", "4e", 0, 0, 0.1442], ["Br", "4c", 0, 0.5, 0], ["Br", "4e", 0, 0, 0.0715], ["Br", "4e", 0, 0, 0.2154], ["Br", "8g", 0, 0.5, 0.14]], "relaxed_in": "r²SCAN+rVV10", "starting_structure": "a calculated one from the Alexandria database"}, "values": {"electron_mass_mₑ": 0.39, "electron_masses_by_direction_mₑ": {"in the ab plane": 0.38, "along c": 0.4}, "electron_density_of_states_mass_mₑ": 0.38, "effective_density_of_conduction_states_at_300_K_per_cm3": 6e+18, "conduction_bottom_at": "Γ", "distance_to_the_next_conduction_band_eV": 0.27, "hole_mass_mₑ": 3.5, "hole_masses_by_direction_mₑ": {"in the ab plane": 3.4, "along c": 3.6}, "hole_density_of_states_mass_mₑ": 4.7, "effective_density_of_valence_states_at_300_K_per_cm3": 2.6e+20, "valence_top_at": "zone-boundary point k = (0.5, 0.5, 0)", "distance_to_the_next_valence_band_eV": 0.0}, "ground_state": {"method": "r²SCAN+rVV10", "program": "dft", "energy_above_hull_meV_per_atom": 36, "magnetic_order": "none"}, "run_times": {"this_property": ["r²SCAN+rVV10 single point with band energies, 6 runs (17 atoms, 25 k-points): from 10 s (bands at 138 k-points) to 49 s (bands at 149 k-points) on 16 vCPUs, summing to 2.5 min.", "BoltzTraP2, band interpolation and Boltzmann transport (17 atoms, 13 bands, 387 irreducible k-points): 8 s on 4 vCPUs (AMD EPYC).", "Together these used 41 vCPU-minutes."]}}